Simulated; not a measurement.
{"formula": "Ti2PdSi2", "space_group": "C2/m", "property": "relaxed structure and formation energy", "method": {"name": "r²SCAN", "program": "dft", "known_error": "On alloys and other crystals with few anions or none in our tests, it missed measured formation enthalpies by 0.05 eV per atom and volumes by 1.5% on average. Its competing phases and elements may have used any of our builds. Put on one zero, their energies agreed within 0.13 meV per atom in nine of ten, but about one magnetic run in fifty ended in another state."}, "notes": ["A learned potential took the relaxation's first steps, and DFT finished it. No distortion of lower symmetry was looked for, except any that an order of spins or orbitals brings, so the crystal may be unstable against one.", "The hull is built from a list of measured and predicted phases of these elements, in the same method. Most of those were relaxed by a learned potential and then loosely by DFT, which in a few left the potential's cell as it was.", "In our tests the cohesive energies of 22 transition metals missed by 0.4 eV per atom on average, and a compound carries its elements' errors in proportion.", "The states at the Fermi level are averaged over about 0.1 eV.", "A label such as Ti1 counts that element's sites, in the structure's order.", "The formation energy is relative to ω-Ti (lower in r²SCAN than its usual form), fcc Pd (ferromagnetic in r²SCAN, unlike the real metal; the moments lower that metal by about 10 meV per Pd atom) and diamond Si."], "structure": {"cell": {"a": 9.923, "b": 3.798, "c": 9.044, "beta": 118.2}, "sites": [["Ti", "4i", 0.0155, 0, 0.1859], ["Ti", "4i", 0.1895, 0, 0.5966], ["Pd", "4i", 0.2856, 0, 0.1391], ["Si", "4i", 0.3698, 0, 0.9249], ["Si", "4i", 0.4678, 0, 0.6116]], "relaxed_in": "r²SCAN", "before_relaxation": {"source": "a calculated one from the Alexandria database", "space_group": "C2/m", "cell": {"a": 9.946, "b": 3.828, "c": 9.056, "beta": 118.01}, "sites": [["Ti", "4i", 0.0151, 0, 0.1863], ["Ti", "4i", 0.1888, 0, 0.5964], ["Pd", "4i", 0.2859, 0, 0.1404], ["Si", "4i", 0.3699, 0, 0.9239], ["Si", "4i", 0.4657, 0, 0.6108]]}}, "values": {"formation_energy_eV_per_atom": -0.764, "energy_above_hull_meV_per_atom": 76, "cohesive_energy_eV_per_atom": 5.32, "band_gap_eV": 0.0, "states_at_fermi_level_per_eV_per_atom": 0.55, "unenhanced_sommerfeld_coefficient_mJ_per_K2_per_mol_of_atoms": 1.3, "density_g_per_cm3": 5.71, "volume_Å3_per_atom": 15.02, "magnetic_order": "none", "dimensions_of_bonding": 3, "is_polar": false, "nearest_neighbours_Å": {"Si–Si": 2.28, "Pd–Si": 2.34, "Ti–Si": 2.59}, "neighbours": {"Ti1": "6 Si (2 at 2.59, 2 at 2.64 and 2 at 2.84 Å), 4 Pd (2 at 2.84, 1 at 2.90 and 1 at 3.04 Å) and 5 Ti at 3.23 to 3.43 Å", "Ti2": "6 Si at 2.61 to 2.96 Å, 2 Pd at 2.97 Å and 7 Ti at 3.18 to 3.43 Å", "Pd": "4 Si (2 at 2.34, 1 at 2.42 and 1 at 2.45 Å), 6 Ti at 2.84 to 3.04 Å and 2 Pd at 2.96 Å", "Si1": "1 Si at 2.28 Å, 3 Pd (2 at 2.34 and 1 at 2.45 Å) and 5 Ti (2 at 2.64, 1 at 2.65 and 2 at 2.84 Å)", "Si2": "1 Si at 2.39 Å, 1 Pd at 2.42 Å and 7 Ti at 2.59 to 2.96 Å"}, "lowest_mixture_of_other_formulas": [{"formula": "TiPdSi", "space_group": "Pnma", "share_of_atoms": 0.6, "formation_energy_eV_per_atom": -0.869, "structure_is_from": "the Materials Project"}, {"formula": "TiSi", "space_group": "Pnma", "share_of_atoms": 0.4, "formation_energy_eV_per_atom": -0.796, "structure_is_from": "the Materials Project"}], "energy_above_that_mixture_meV_per_atom": 76}, "notes_on_the_results": {"notes": ["Another structure of this formula, one from Alexandria in space group P4/mbm, lies 43 meV per atom below the crystal. That structure has a formation energy of −0.806 eV per atom and 14.7 Å³ per atom, and is listed with 10 atoms in its primitive cell. On its own mesh of k-points, that structure's gap is zero in r²SCAN.", "No lower state came from starting with parallel or opposed spins."]}, "run_times": {"relaxation_and_ground_state": ["The learned potential PET-MAD, first guess at the structure, which DFT may not use (10 atoms): 17 s on 4 vCPUs (AMD EPYC).", "r²SCAN single point, 3 runs (10 atoms): from 8 s (240 k-points, light settings) to 17 s (72 k-points, spin-polarised) on 4 vCPUs (Intel Xeon), summing to 41 s.", "r²SCAN single point, 9 runs: from 4 s (10 atoms, 240 k-points, spin-polarised, light settings) to 19 s (10 atoms, 675 k-points) on 16 vCPUs, summing to 80 s.", "r²SCAN relaxation (10 atoms, 280 k-points, 6 steps): 7 s on 16 vCPUs (AMD EPYC).", "r²SCAN single point with band energies (10 atoms, 300 k-points, bands at 432 k-points): 18 s on 16 vCPUs (Intel Xeon).", "Together these used 32 vCPU-minutes."]}}